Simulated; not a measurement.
{"material": "amorphous La₂Si₂O₇", "defect": "interstitial H", "method": "These results are calculated by density functional theory, in the hybrid HSE06 unless a key names another functional. The film is modelled by 6 periodic cells, with no surface, which were chosen from 8 for a low energy, a wide gap and few dangling bonds. First the learned potential PET-MAD-S 1.6 quenched them from the melt at about 70 K/ps, with springs to keep hot anions from pairing. r²SCAN then aged each by keeping whichever of over 100 local disturbances lowered it, and r²SCAN+rVV10 relaxed it to zero stress. Plain r²SCAN then relaxed its atoms once more. Each site is a random hollow of a cell. The film only relaxes about the defect, and isn't melted or annealed with it, so an impurity that was there during growth may be bonded otherwise. The search can move the defect by a bond or more, and to another place at each charge. Our plane-wave PAW DFT code relaxed each charge at fixed volume and spin, first in r²SCAN (500 eV) from distorted starts and from the neighbouring charges' structures, and then in HSE06 (450 eV) from the best of those, at Γ. Spin–orbit coupling and zero-point motion are left out. Charged cells have Kumagai and Oba's correction, and vertical levels that of Gake et al., both in our own code, with the film's dielectric constants from perturbation theory in r²SCAN, at Γ in one to three of its cells.", "known_error": "In our tests, mostly on vacancies, H and main-group guests in oxides and nitrides, a site's thermodynamic level in HSE06 moved by 0.05 eV in VASP at the same structures (root mean square), by 0.2 in a cell four times as large, and by 0.2 with 60% more starts, which moved a mean of six sites by 0.1. Most hardly moved, and a few by 1 eV or more. Those starts moved HSE06's vertical levels by 0.4 eV, and formation energies in both HSE06 and r²SCAN by 0.2, apart from two sites in Si₃N₄. Where we compared them, HSE06's gaps of such cells lay from about 1.5 eV under measured ones (SiO₂ and AlN) to about 1 over (Nb₂O₅), so whether a level near an edge is in a real film's gap isn't settled.", "check_against_measurements": "In HSE06, eleven vertical levels in amorphous oxides were 0.9 eV from measured absorption, photoemission and detrapping energies (root mean square), which misses our bar of 0.6, though an absorption also has the attraction that these leave out. The error in a change was 1.2 eV, against 2.1 for predicting none. HSE06's thermodynamic levels in two silicate glasses failed against redox potentials in melts: under 80% of pairs were in order, and changes were worse than predicting none. A melt compensates each charge and these cells don't, and the errors follow the defect's charge, by about 1 eV for each unit.", "definitions": "A level is the Fermi level at which two relaxed charges are equal in energy, whatever barrier lies between them. A vertical level keeps the atoms of its first charge, and has no attraction between electron and hole. Each method's edges are its own highest filled and lowest empty levels of the same cell with nothing added. They can be tail states, and they and the film's own traps can lie on the miscoordinated atoms that a fast quench leaves. U is the level at which a charge gains an electron less that at which it loses one. It is given only at sites where every carrier is on or beside the defect, so its mean needn't be the difference of the mean levels. A carrier counts as spread if under about half of it lies in a sphere of 15 atoms' volume. So small a cell can't hold a shallow, hydrogen-like state. A state with no unpaired electron is spin-restricted. Each method has its own state of each charge, which is the lowest that it found, except that one with a spread carrier has to be 0.7 eV lower to count, and one with a carrier trapped elsewhere 0.5 eV. Charges that weren't tried can be lower, as the film itself can trap further carriers. A bond is any contact within 0.45 Å of the covalent radii's sum that no third atom bridges at over 80°. Formation energies have the Fermi level at the method's own valence edge, and exchange atoms with H₂ molecules. They leave out what the glass itself gained, where undoing the defect shows a gain. An atom's spin or share is that in its Voronoi cell.", "charges_tried": ["+1", "0", "−1"], "site": "3 of 6", "place_angstrom": [11.3, 10.2, 5.23], "the_host_cells_atoms_by_number_of_bonds_in_r2scan": {"La": {"6": 5, "7": 5, "8": 8, "9": 2}, "O": {"2": 6, "3": 41, "4": 23}, "Si": {"4": 20}}, "structure_before_relaxing_made_from_the_r2scan_host": {"lattice_angstrom": [[11.81, 0.289, 0.08], [0.31, 12.136, 0.123], [0.08, 0.119, 11.095]], "positions_angstrom": {"La1": [2.9, 0.61, 9.01], "La2": [9.07, 11.28, 7.89], "La3": [2.31, 6.81, 6.13], "La4": [4.66, 9.2, 4.37], "La5": [11.25, 7.56, 8.66], "La6": [0.6, 5.82, 1.47], "La7": [6.81, 10.69, 10.8], "La8": [9.57, 10.45, 2.65], "La9": [7.9, 5.48, 3.85], "La10": [0.97, 10.53, 6.26], "La11": [8.56, 6.99, 11.6], "La12": [9.14, 1.71, 4.58], "La13": [5.06, 5.18, 8.79], "La14": [9.19, 1.2, 11.03], "La15": [0.87, 11.96, 1.95], "La16": [0.75, 3.51, 7.18], "La17": [2.43, 9.13, 9.3], "La18": [5.68, 0.38, 2.59], "La19": [8.43, 3.97, 7.58], "La20": [3.41, 3.12, 1.04], "O21": [3.61, 7.03, 4.22], "O22": [7.1, 0.71, 9.63], "O23": [8.94, 7.86, 9.38], "O24": [3.94, 8.6, 0.26], "O25": [1.64, 11.87, 4.22], "O26": [6.65, 7.6, 4.76], "O27": [5.0, 1.09, 6.69], "O28": [6.82, 0.6, 4.6], "O29": [8.92, 9.14, 4.76], "O30": [3.34, 6.92, 8.65], "O31": [2.51, 10.79, 0.04], "O32": [4.67, 9.29, 6.69], "O33": [6.91, 8.97, 8.21], "O34": [2.03, 9.01, 4.79], "O35": [6.86, 9.89, 3.4], "O36": [3.17, 5.23, 2.19], "O37": [11.98, 10.16, 3.12], "O38": [2.94, 4.69, 10.07], "O39": [4.77, 1.83, 10.42], "O40": [10.56, 5.8, 10.9], "O41": [9.24, 3.58, 9.91], "O42": [4.37, 11.6, 4.32], "O43": [10.91, 11.25, 0.69], "O44": [5.34, 5.19, 3.84], "O45": [10.7, 5.78, 3.21], "O46": [1.29, 7.5, 2.7], "O47": [10.44, 9.49, 6.88], "O48": [10.03, 0.85, 8.82], "O49": [5.5, 2.84, 2.14], "O50": [9.65, 4.89, 5.37], "O51": [5.05, 7.22, 2.17], "O52": [1.03, 3.55, 1.19], "O53": [6.73, 11.1, 6.85], "O54": [10.39, 2.67, 6.82], "O55": [5.1, 10.7, 8.98], "O56": [7.32, 4.92, 1.54], "O57": [7.09, 2.51, 0.25], "O58": [8.72, 7.52, 6.82], "O59": [2.34, 10.97, 8.01], "O60": [1.3, 5.56, 8.09], "O61": [6.45, 3.23, 8.85], "O62": [10.83, 12.27, 6.54], "O63": [1.3, 6.91, 10.31], "O64": [0.58, 4.98, 5.29], "O65": [9.18, 10.7, 10.1], "O66": [11.88, 3.7, 9.9], "O67": [11.14, 1.9, 0.81], "O68": [4.91, 10.83, 1.3], "O69": [2.7, 1.45, 5.34], "O70": [0.65, 1.19, 7.76], "O71": [4.4, 5.44, 6.44], "O72": [7.17, 6.17, 8.38], "O73": [11.66, 9.65, 9.78], "O74": [9.96, 8.83, 0.77], "O75": [7.87, 11.76, 1.43], "O76": [10.86, 7.32, 5.41], "O77": [6.65, 8.42, 11.42], "O78": [1.23, 8.38, 7.42], "O79": [2.95, 1.18, 2.58], "O80": [3.14, 2.72, 7.54], "O81": [4.57, 3.16, 5.2], "O82": [2.78, 9.71, 2.43], "O83": [7.78, 1.22, 6.79], "O84": [5.24, 6.3, 10.8], "O85": [10.06, 0.36, 3.17], "O86": [8.05, 2.83, 2.81], "O87": [6.83, 4.41, 5.77], "O88": [8.32, 7.65, 2.77], "O89": [1.84, 1.67, 10.84], "O90": [10.46, 5.19, 8.32], "Si91": [5.71, 10.0, 7.66], "Si92": [2.77, 0.45, 4.03], "Si93": [7.58, 8.55, 3.9], "Si94": [3.86, 2.16, 6.22], "Si95": [6.98, 3.34, 1.68], "Si96": [10.54, 10.11, 10.84], "Si97": [2.23, 5.96, 9.38], "Si98": [3.55, 10.04, 1.01], "Si99": [6.31, 2.08, 9.98], "Si100": [10.89, 1.29, 7.54], "Si101": [7.85, 7.6, 8.21], "Si102": [5.18, 7.51, 0.56], "Si103": [0.5, 2.51, 0.08], "Si104": [10.47, 4.58, 9.84], "Si105": [1.49, 8.96, 3.25], "Si106": [4.2, 6.11, 3.05], "Si107": [10.94, 5.74, 4.8], "Si108": [9.76, 8.39, 5.94], "Si109": [5.27, 4.61, 5.38], "Si110": [6.45, 0.54, 6.17], "H111": [11.3, 10.2, 5.23]}}, "gap_in_hse06_ev": 5.94, "gap_in_r2scan_ev": 4.68, "levels": [{"charges": "+1/0", "above_valence_edge_in_hse06_ev": 5.0, "below_conduction_edge_in_hse06_ev": 0.94, "above_valence_edge_in_r2scan_ev": 4.12, "notes_on_hse06": ["Here the spin changes on the atoms beside the H, and hardly on the H itself."]}, {"charges": "0/−1", "above_valence_edge_in_hse06_ev": 2.77, "below_conduction_edge_in_hse06_ev": 3.17, "above_valence_edge_in_r2scan_ev": 1.97, "notes_on_hse06": ["Here the spin changes on the atoms beside the H, and hardly on the H itself."]}, {"charges": "+1/−1", "above_valence_edge_in_hse06_ev": 3.89, "below_conduction_edge_in_hse06_ev": 2.05, "above_valence_edge_in_r2scan_ev": 3.04}], "vertical_levels": [{"from_charge": "0", "to_charge": "+1", "above_valence_edge_in_hse06_ev": 3.7, "below_conduction_edge_in_hse06_ev": 2.24}, {"from_charge": "−1", "to_charge": "0", "above_valence_edge_in_hse06_ev": 0.29, "below_conduction_edge_in_hse06_ev": 5.65}], "u_by_charge_in_hse06_ev": {"0": -2.23}, "states_in_hse06": [{"charge": "+1", "unpaired_electrons": 0, "carriers": "on or beside the defect", "lowest_of_the_charges_tried_at_fermi_levels": "below 3.89 eV", "formation_energy_in_hse06_ev": -3.62, "formation_energy_in_r2scan_ev": -2.8, "correction_included_in_hse06_ev": 0.11, "bonds_of_the_added_H": "O at 0.97, La at 2.80 Å", "unpaired_electrons_tried_in_either_method": [0], "starts": {"HSE06": 1, "r²SCAN": 22}, "largest_force_ev_per_angstrom": 0.02, "relaxed_positions_of_atoms_that_moved_over_0.15_angstrom": {"La12": [8.92, 1.84, 4.71], "La15": [1.04, 11.91, 1.72], "O85": [10.15, 0.32, 3.42], "O86": [8.06, 2.67, 2.78], "O88": [8.36, 7.83, 2.79], "H111": [11.23, 12.24, 4.08]}}, {"charge": "0", "unpaired_electrons": 1, "carriers": "on or beside the defect", "formation_energy_in_hse06_ev": 1.38, "formation_energy_in_r2scan_ev": 1.32, "bonds_of_the_added_H": "O at 0.97, La at 2.58 Å", "atoms_with_most_spin": [{"atom": "La12", "spin": 0.39, "from_the_added_atom_angstrom": 2.8, "bonds": "O at 2.34, O at 2.39, O at 2.51, O at 2.52, O at 2.80, O at 2.84 Å"}, {"atom": "La8", "spin": 0.12, "from_the_added_atom_angstrom": 3.0, "bonds": "O at 2.42, O at 2.43, O at 2.46, O at 2.47, O at 2.52, O at 2.59, O at 2.99, O at 3.06 Å"}], "other_minima": [{"uncorrected_energy_over_this_in_hse06_ev": 0.98, "unpaired_electrons": 1}], "unpaired_electrons_tried_in_either_method": [1], "starts": {"HSE06": 2, "r²SCAN": 21}, "largest_force_ev_per_angstrom": 0.024, "relaxed_positions_of_atoms_that_moved_over_0.15_angstrom": {"La12": [8.86, 1.57, 4.61], "La15": [1.01, 11.93, 1.71], "O27": [4.84, 1.08, 6.82], "O28": [6.48, 0.79, 4.67], "O37": [12.03, 10.16, 2.97], "O39": [4.7, 1.92, 10.3], "O50": [9.64, 5.11, 5.44], "O56": [7.47, 4.73, 1.75], "O80": [2.97, 2.73, 7.45], "O85": [10.48, 0.46, 3.25], "O86": [8.02, 2.26, 2.54], "Si95": [6.99, 3.18, 1.67], "Si110": [6.27, 0.55, 6.24], "H111": [11.5, 12.39, 4.01]}}, {"charge": "−1", "unpaired_electrons": 0, "lowest_of_the_charges_tried_at_fermi_levels": "above 3.89 eV", "formation_energy_in_hse06_ev": 4.15, "formation_energy_in_r2scan_ev": 3.29, "correction_included_in_hse06_ev": 0.13, "bonds_of_the_added_H": "La at 2.26, La at 2.52, La at 2.66 Å", "other_minima": [{"uncorrected_energy_over_this_in_hse06_ev": 0.41, "unpaired_electrons": 0}], "unpaired_electrons_tried_in_either_method": [0], "starts": {"HSE06": 2, "r²SCAN": 15}, "largest_force_ev_per_angstrom": 0.044, "relaxed_positions_of_atoms_that_moved_over_0.15_angstrom": {"La2": [9.11, 11.28, 7.71], "La8": [9.52, 10.54, 2.76], "La9": [7.95, 5.3, 3.83], "La11": [8.42, 6.96, 11.54], "La12": [9.13, 1.53, 4.6], "O28": [6.59, 0.81, 4.6], "O29": [9.06, 8.81, 4.56], "O35": [6.97, 9.76, 3.36], "O62": [11.0, 12.29, 6.57], "O70": [0.67, 1.24, 7.91], "O73": [11.58, 9.52, 9.89], "O74": [9.71, 8.87, 0.81], "O76": [10.99, 7.22, 5.56], "O85": [10.18, 0.47, 2.99], "O88": [8.17, 7.36, 2.69], "Si93": [7.61, 8.37, 3.83], "H111": [9.06, 11.46, 5.05]}}]}